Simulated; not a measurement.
{"formula": "NiF2", "space_group": "P4_2/mnm", "property": "the elastic constants, and the bulk, shear and Young's moduli", "method": {"name": "small strains, starting from the crystal as relaxed in optB88-vdW", "program": "VASP 6.6.1", "run_in": "optB88-vdW", "as_run": ["VASP strained the relaxed crystal, in optB88-vdW."], "in_general": "The cell is strained slightly along each independent direction, its atoms are relaxed, and the elastic constants are read from the stresses, in the ground state's own method and magnetic order. The moduli are Hill's means for a dense polycrystal at 0 K. They say how a perfect crystal gives at first, and nothing of when it yields or breaks. Our DFT code, VASP or ABINIT gives the forces and stresses, and our own scripts fit the constants to them. Outside our DFT code they also relax the atoms, and they correct VASP's stress for its cutoff."}, "notes": ["VASP strained the relaxed crystal, in optB88-vdW."], "caution": "Some of these results are doubtful; see the notes after them.", "structure": {"cell": {"a": 4.675, "c": 3.092}, "sites": [["Ni", "2a", 0, 0, 0], ["F", "4f", 0.3029, 0.3029, 0]], "relaxed_in": "optB88-vdW", "starting_structure": "a measured one from the Crystallography Open Database"}, "values": {"bulk_modulus_in_GPa": null, "shear_modulus_in_GPa": null, "Young's_modulus_in_GPa": null}, "notes_on_the_results": {"notes": ["Stiffness: no reliable result. A strained cell lies 0.2 meV per atom lower than it would if its stress were linear in the strain, so the stresses give no reliable elastic constants. That can happen where a strain lets an open shell's orbitals or spins settle into another state, or where the crystal is near an instability.", "A linear fit to the stresses all the same gives, in GPa, C₁₁ = 132, C₁₂ = 114, C₁₃ = 90.5, C₃₃ = 209, C₄₄ = 39.0, C₆₆ = 94.1 (atoms relaxed under strains of about 1%, x along a and y in the plane of a and b). Hill's mean of those gives a bulk modulus of 117 GPa and a shear modulus of 36.2 GPa. These numbers may be far off, and don't count as results."]}, "run_times": {"this_calculation": ["The learned potential PET-OMat, finite-difference Hessian to precondition DFT's relaxation, 5 runs (6 atoms): 8 to 10 s each on 4 vCPUs (AMD EPYC), summing to 44 s.", "VASP, optB88-vdW relaxation in a fixed cell for the elastic constants, 5 runs (6 atoms, 250 k-points, spin-polarised): from 62 s (2 steps) to 5.5 min (3 steps) on 16 vCPUs, summing to 15 min.", "Together these used 4.0 vCPU-hours."]}}